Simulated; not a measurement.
{"formula": "Sc3Fe2Co7", "space_group": "R-3m", "property": "electric field gradients and quadrupole couplings", "method": {"name": "r²SCAN", "program": "dft", "known_error": "In our tests on 74 crystals, none a known magnet or with a U, 83 quadrupole couplings lay typically 10% from the measured ones, but small ones can be far off, and in four salts with nearly degenerate d orbitals Fe's Mössbauer splittings were mostly 1.6 to 3 times too large."}, "notes": ["The gradients are for atoms at rest. Vzz is the tensor's principal value of largest size. A coupling is the size of eQVzz/h, for the isotope's tabulated quadrupole moment Q (Stone, IAEA, INDC(NDS)-0833, 2021). A site's number counts its element's sites in the structure's order.", "The gradients are those of the magnetic state, whose order, uneven filling of the orbitals or slight distortion can give a site a gradient or an asymmetry that the structure's symmetry forbids. Where it makes a site's atoms differ, the largest is given. An NQR line leaves out the hyperfine field of that order, which would split it.", "The remaining notes are on the crystal's structure and ground state.", "r²SCAN puts the magnetic metals Cr, Fe and Co too low in energy beside many of their compounds, so one that has been made can seem unstable, most of all where that element is among its competing phases.", "r²SCAN can give a metal moments that are too large, or that the real one lacks, and can choose the wrong order."], "caution": "Some of these results are doubtful; see the notes after them.", "structure": {"cell": {"a": 4.923, "c": 23.162}, "sites": [["Sc", "3a", 0, 0, 0], ["Sc", "6c", 0, 0, 0.1426], ["Fe", "6c", 0, 0, 0.3337], ["Co", "3b", 0, 0, 0.5], ["Co", "18h", 0.1653, 0.8347, 0.2494]], "relaxed_in": "r²SCAN", "starting_structure": "a calculated one from the Alexandria database"}, "values": {"sites": {"Sc1": {"Vzz_1e21_V_per_m2": 3.23, "asymmetry": 0.0, "Vzz_axis": "along c", "isotope": "45Sc", "quadrupole_coupling_size_MHz": 17.2, "highest_NQR_line_MHz": 3.68}, "Sc2": {"Vzz_1e21_V_per_m2": 0.53, "asymmetry": 0.0, "Vzz_axis": "along c", "isotope": "45Sc", "quadrupole_coupling_size_MHz": 2.84, "highest_NQR_line_MHz": 0.609}, "Fe": {"Vzz_1e21_V_per_m2": -5.03, "asymmetry": 0.0}, "Co1": {"Vzz_1e21_V_per_m2": -1.27, "asymmetry": 0.0, "isotope": "59Co", "quadrupole_coupling_size_MHz": 12.8, "highest_NQR_line_MHz": 2.75}, "Co2": {"Vzz_1e21_V_per_m2": 5.06, "asymmetry": 0.71, "isotope": "59Co", "quadrupole_coupling_size_MHz": 51.4, "highest_NQR_line_MHz": 10.4}}}, "ground_state": {"method": "r²SCAN", "program": "dft", "energy_above_hull_meV_per_atom": 42, "magnetic_order": "ferromagnetic"}, "notes_on_the_results": {"notes": ["At Fe, Co1 and Co2, a coarser mesh of k-points may change the gradient by up to a quarter, or by 0.04 × 10²¹ V/m² where it is small."]}, "run_times": {"this_property": ["r²SCAN single point with electric field gradients, 2 runs (12 atoms, spin-polarised): 31 s (675 k-points) and 59 s (1,323 k-points) on 16 vCPUs (AMD EPYC)."]}}